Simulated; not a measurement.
{"formula": "ZrO2", "space_group": "Pca2_1", "property": "point defect", "of": {"defect": "interstitial Ti"}, "method": {"name": "r²SCAN supercell at one k-point, searched from several starting structures in PBEsol, relaxed in VASP, given its energies by single points in our DFT code, corrected for its size, and set against HSE06's band edges, with VASP's changes of energy in a larger supercell of 192 atoms", "program": "VASP 6.6.1 for the supercells' structures, with our DFT code for their energies, our DFT code for the band edges and the permittivity, and pydefect 0.10.1 for the correction", "known_error": "Twenty-nine levels of Ti to Cu, nearly all in tetrahedral semiconductors, were 0.2 eV from measured ones on average, but both in gaps of over 3.5 eV were 0.8 too high; formation energies were 0.5 eV off for Schottky and Frenkel pairs, nearly all in halides, and a like calculation of neutral oxygen vacancies was 0.8 eV off; those tests had no larger supercell. All those tests but the oxygen vacancies' had VASP's energies for the supercells, and not our DFT code's. The cells weren't relaxed again in our DFT code, which would usually change the energies only slightly. A capture's relaxation and emission peak are more sensitive to that."}, "notes": ["Charges from +4 to 0 were calculated, in a supercell of 96 atoms whose images lie 10.6 Å apart. There, at one mean-value k-point, away from Γ, VASP relaxed 27 defect structures with PBEsol, and then, with r²SCAN, the best at each charge that the defect held. A relaxation stops, often at its first step in the second functional, once it is predicted to gain under 4 meV more in the first or 8 meV in the second, and that gain is counted. One that runs out of steps may have up to 50 meV left. The size correction (after Kumagai and Oba) uses a static permittivity of 22 to 28 by axis.", "The remaining notes are on the crystal's structure and ground state.", "The gap in r²SCAN is typically 20 to 30% too narrow, by our tests."], "caution": "Some of these results are doubtful; see the notes after them.", "structure": {"cell": {"a": 5.287, "b": 5.073, "c": 5.098}, "sites": [["Zr", "4a", 0.0306, 0.2336, 0], ["O", "4a", 0.1342, 0.4323, 0.3582], ["O", "4a", 0.2294, 0.9637, 0.7512]], "relaxed_in": "r²SCAN", "starting_structure": "a calculated one from the Materials Project"}, "values": {"host_band_gap_eV": 5.5, "stable_charges": [4, 3, 2, 1, 0], "further_charges_may_be_stable": true, "transition_levels": [{"charges": "+4/+3", "above_valence_band_eV": 2.83, "below_conduction_band_eV": 2.66}, {"charges": "+3/+2", "above_valence_band_eV": 3.31, "below_conduction_band_eV": 2.18}, {"charges": "+2/+1", "above_valence_band_eV": 3.99, "below_conduction_band_eV": 1.5}, {"charges": "+1/0", "above_valence_band_eV": 4.17, "below_conduction_band_eV": 1.33}], "formation_energy_with_fermi_level_at_valence_band_top_eV": {"+4": -10.66, "+3": -7.83, "+2": -4.51, "+1": -0.52, "0": 3.64}, "formation_energy_with_fermi_level_in_mid_gap_eV": 0.33, "growth_for_these_energies": {"favours_the_defect": "most", "chemical_potentials_from_elements_at_0_K_eV": {"Ti": -0.29}, "in_equilibrium_with": ["solid Ti₂O from the Materials Project", "solid ZrO (structure by analogy)"]}, "unpaired_electrons": {"+4": 0, "+3": 1, "+2": 2, "+1": 1, "0": 0}}, "ground_state": {"method": "r²SCAN", "program": "our DFT code", "energy_above_hull_meV_per_atom": 17, "magnetic_order": "none"}, "notes_on_the_results": {"notes": ["Aligned by the mean electrostatic potential, HSE06's valence-band top lies 0.73 eV below r²SCAN's, and its conduction-band bottom 0.38 eV above r²SCAN's, whose gap is 4.39 eV with the supercell's settings. Unless it is said below, a deep level stays put while those edges move, so its depth changes by that edge's shift.", "The formation energies and levels are from single points in our DFT code with r²SCAN, at the same k-point, on the structures that VASP relaxed: the perfect cell's and the defect's at charges of +4, +3, +2, +1 and 0. The elements' energies are our DFT code's too, as the chemical potentials are. The structures, the spins, the orbitals that decide which states count, the changes in the larger supercell and the relaxation that follows a capture are VASP's. So are r²SCAN's own gap and band edges above, and the energy by which the perfect crystal traps a carrier, which therefore compares only roughly with the energies here.", "With r²SCAN, VASP also relaxed the states that are stable or nearly so in a larger supercell, of 192 atoms whose images lie 14.4 Å apart, and corrected them likewise. That changed their energies by +0.58 eV at +4, +0.23 eV at +3, +0.05 eV at +2, 0.00 eV at +1 and +0.01 eV at 0. The results include those changes, while the structures, the relaxation that follows a capture and any other state's energy are the first cell's. Counting from the valence-band top, the first cell alone gave (+4/+3) at 3.18 eV; (+3/+2) at 3.49 eV; (+2/+1) at 4.04 eV; (+1/0) at 4.16 eV. A still larger cell might move (+4/+3), (+3/+2) and the formation energy by up to as much again, either way.", "At a charge of +4, it has 6 O at 1.89 to 1.99 Å, and one O atom has moved 0.9 Å towards it. At a charge of +3, with one unpaired electron and 68% of the atoms' spin on one Ti, it has 6 O at 1.91 to 2.06 Å, and one O atom has moved 0.7 Å towards it. At a charge of +2, with two unpaired electrons and 67% of the atoms' spin on one Ti, it has 6 O at 1.94 to 2.17 Å. At a charge of +1, with one unpaired electron and 61% of the atoms' spin on one Ti, it has 6 O at 1.96 to 2.24 Å. At a charge of 0, it has 7 O at 2.03 to 2.42 Å.", "From its element at 0 K, whatever else that would form, it costs 0.29 eV less.", "No figures are given for its capture of a hole at a charge of +3, since the larger supercell changed the energies of the two charges very unequally, but the atoms' relaxation between them was calculated only in the smaller one.", "Where Ti has a partly filled d or f shell, its levels are less sure, since r²SCAN misplaces such a shell. No run was made at a negative charge, since the search stops where PBEsol shows no level of the defect's own for more electrons, so such a state isn't ruled out.", "O₂ is taken as no richer than at 1000 K and 1 bar, and all else is at 0 K. With the Fermi level less than 2.67 eV above the valence-band top its energy is below zero, so it would form until it had pushed the Fermi level back.", "The charge +1 is stable by only 0.09 eV, which is within this method's error, so it may not be stable at all. Each charge's spin was chosen at a k-point that splits degenerate levels, and in PBEsol unless another came close there, so a higher one may be the true one. Only its likeliest places were calculated, so a lower one may have been missed. Only the nearest neighbours are listed, so longer bonds may be left out. HSE06 often makes so wide a gap too narrow, by a few tenths of an eV or, in the widest, by over 2 eV, so levels may lie further from one edge or both than is given, and one just inside the true gap may be missed. The edges' error also passes into the formation energies of charged states, and of those with a shallow or localised carrier.", "The functionals r²SCAN and HSE06 agree that this defect can turn positive (a donor level), and that it is stable at a charge of +4, +3, +2, +1 and 0. A level counts here however deep it is, and needn't dope the crystal. Further charges may be stable in each. Of the levels that can be compared, (+4/+3) differs most: r²SCAN and HSE06 put it 51% and 49% of the way up their gaps, and differ by 2% of the gap. These results aren't independent: the hybrid starts from r²SCAN's structures and spins and tries no other charge, and r²SCAN takes HSE06's band edges. The defect wasn't calculated in DD-RSH-CAM. The programs differ too, since r²SCAN's energies are our DFT code's and a hybrid's are VASP's, which can account for part of any disagreement. In r²SCAN, the two programs put this defect's levels up to 0.05 eV apart, or 1.0% of the gap.", "The remaining notes are on the crystal's structure and ground state.", "The crystal lies 17 meV per atom above another structure of this formula, a measured one (COD 2300296) in space group P2_1/c."]}, "run_times": {"this_property": ["Our DFT code, r²SCAN single point, 7 runs: from 4 s (12 atoms, 72 k-points) to 4.5 min (97 atoms, 1 k-point, spin-polarised, charged cell) on 4 vCPUs, summing to 16 min.", "Our DFT code, HSE06 single point with band energies (12 atoms, 36 k-points, bands at 8 k-points): 55 s on 16 vCPUs (Intel Xeon).", "Our DFT code, r²SCAN single point with band energies (12 atoms, 128 k-points, bands at 4 k-points): 6 s on 4 vCPUs (AMD EPYC).", "Our DFT code, r²SCAN DFPT Γ-point phonons, permittivity and Born charges with their ground state (12 atoms, 72 k-points, further k-points of its own for the field's response): 13 s on 16 vCPUs (AMD EPYC).", "pydefect, finite-size charge corrections, 31 runs: 2 to 3 s each on 4 vCPUs (AMD EPYC), summing to 63 s.", "Its runs, timed or not, include those on the perfect crystal, and any on an element, but not those behind its hull of competing phases."]}}